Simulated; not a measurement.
{"formula": "Ag2SiSe3", "space_group": "P2_1/c", "property": "point defect", "of": {"defect": "N on Se's site", "site": ["Se", "4e", 0.3448, 0.1772, 0.0239]}, "method": {"name": "HSE06 supercell at one k-point, with the atoms held where r²SCAN left them after a search in PBEsol, and corrected for its size", "program": "VASP 6.6.1, with our DFT code for the band gap and the permittivities, and pydefect 0.10.1 for the correction"}, "notes": ["Only the nearest neighbours are listed, so longer bonds may be left out.", "The remaining notes are on the crystal's structure and ground state.", "r²SCAN puts Cu's and Ag's filled d levels too high, so such a compound's gap is typically 0.6 to 1.1 eV too narrow, and can close."], "caution": "Some of these results are doubtful; see the notes after them.", "values": {"host_band_gap_eV": 1.68, "stable_charges": [0, -1], "transition_levels": [{"charges": "0/-1", "above_valence_band_eV": null, "below_conduction_band_eV": null}]}, "structure": {"cell": {"a": 6.865, "b": 6.967, "c": 13.838, "beta": 117.86}, "sites": [["Ag", "4e", 0.013, 0.1344, 0.3654], ["Ag", "4e", 0.266, 0.5412, 0.7605], ["Si", "4e", 0.341, 0.6551, 0.4993], ["Se", "4e", 0.0387, 0.7473, 0.8476], ["Se", "4e", 0.3448, 0.1772, 0.0239], ["Se", "4e", 0.3874, 0.6964, 0.1523]], "relaxed_in": "r²SCAN", "starting_structure": "a guess, made by putting other elements into another crystal's structure, and relaxing or resizing it with learned potentials"}, "ground_state": {"method": "r²SCAN", "program": "our DFT code", "energy_above_hull_meV_per_atom": 18, "magnetic_order": "none"}, "notes_on_the_results": {"notes": ["Charges from +3 to −1 were calculated, in a supercell of 48 atoms whose images lie 9.8 Å apart. There, at one mean-value k-point, away from Γ, VASP relaxed 17 defect structures with PBEsol, and then, with r²SCAN, the best at each charge that the defect held. A relaxation stops, often at its first step in the second functional, once it is predicted to gain under 4 meV more in the first or 8 meV in the second, and that gain is counted. One that runs out of steps may have up to 50 meV left. The size correction (after Kumagai and Oba) uses a static permittivity of 10.3 to 12.2 by axis. Of three sites it is on the one that is lowest at a charge of −1, by 1.23 and 1.26 eV in PBEsol. Its other charges were started only there, and on another site its levels may differ.", "VASP then ran HSE06 on three of the defect's structures and on the perfect cell, with the atoms held. Those are the states that were stable in r²SCAN or might become so, and the hybrid hasn't tested any other charge. The valence-band top is the perfect cell's highest level, moved by r²SCAN's step from its k-point to the true top, and the gap of 1.7 eV is HSE06's by our DFT code.", "A carrier is widely spread in the hybrid. In so small a cell its exchange with itself and the size correction then make its level too deep, so that isn't settled. In our tests such acceptors came out 0.15 to 0.35 eV deeper than measured.", "As the Fermi level rises through the gap, the defect's charge goes from 0 to −1. (0/−1) isn't settled, and came out 0.21 eV above the valence-band top and 1.47 eV below the conduction-band bottom. No positive state was found to be stable in the gap (though the crossing (+1/0) lies only 0.05 eV inside the valence band).", "Counting from the valence-band top, the study from r²SCAN's energies, in the same gap, has (0/−1) shallow, about 0.13 eV from the valence-band top by a hydrogen-like model.", "At a charge of −1, it has 2 Si at 1.70 Å and 1 Ag at 2.23 Å, where Se had 2 Si at 2.33 Å and 1 Ag at 2.66 Å, and lies 0.7 Å off the site. At a charge of 0, with one unpaired electron and 43% of the atoms' spin on five Se, it has 2 Si at 1.70 Å and 1 Ag at 2.20 Å, where Se had 2 Si at 2.33 Å and 1 Ag at 2.66 Å, and lies 0.7 Å off the site, and one Ag atom has moved 0.8 Å towards the defect's site.", "At a charge of 0 a carrier has a wide orbital, which in so small a cell gains up to 0.11 eV too much by exchange with itself, so it may be bound that much less.", "The remaining notes are on the crystal's structure and ground state.", "An estimate puts this formula's other structure higher. It rests on a stored DFT result in our DFT code's r²SCAN+rVV10, shifted by a fit to the scale of our DFT code's r²SCAN. Only the shift depends on a structure that a learned potential relaxed."], "on_the_method": {"known_error": "Only two deep acceptors' levels were checked, which were 0.06 and 0.13 eV deeper than measured."}}, "run_times": {"this_property": ["Our DFT code, r²SCAN single point (24 atoms, 18 k-points): 22 s on 4 vCPUs (AMD EPYC).", "Our DFT code, HSE06 single point with band energies (24 atoms, 36 k-points, bands at 3 k-points): 8.3 min on 32 vCPUs (AMD EPYC).", "Our DFT code, r²SCAN single point with band energies (24 atoms, 36 k-points, bands at 4 k-points): 13 s on 16 vCPUs (AMD EPYC).", "Our DFT code, r²SCAN DFPT Γ-point phonons, permittivity and Born charges with their ground state (24 atoms, 48 k-points, further k-points of its own for the field's response): 8.9 min on 16 vCPUs (AMD EPYC).", "pydefect, finite-size charge corrections, 18 runs: 2 to 3 s each on 4 vCPUs (AMD EPYC), summing to 52 s.", "Its runs, timed or not, include those on the perfect crystal, and the semilocal search for the defect's structures."]}}